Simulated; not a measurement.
{"formula": "Co4Nb2O9", "space_group": "P-3c1", "property": "a calculation that gave no result", "of": "the electronic and static permittivities, Born charges and optical vibrations at Γ", "method": {"name": "the dielectric response, starting from the crystal as relaxed in HSE06+D3", "program": "Our DFT code and perhaps 0.2.0", "in_general": "Perturbation theory gives the electronic permittivity and, except in most magnets, the Born charges. Where it can't take the ground state's functional, another stands in. Harmonic vibrations give the ions' part. Against measurements, r²SCAN's electronic permittivity was typically 5% off (HSE06's 2%), at worst 31% high or 66% low, and the top frequency 3%. Across 120 crystals, r²SCAN's static permittivity was typically 4% off below 20, and 21% above. Our DFT code gives the electrons' response and force constants. A repeat uses VASP. Our own scripts take slopes where runs give only forces or Berry phases, impose symmetry and sum rules, find the modes, and apply Gonze and Lee's formulas."}, "notes": ["Its times may leave out other runs that it had begun."], "structure": {"cell": {"a": 5.135, "c": 13.985}, "sites": [["Co", "4d", "1/3", "2/3", 0.0158], ["Co", "4d", "1/3", "2/3", 0.3062], ["Nb", "4c", 0, 0, 0.1418], ["O", "6f", 0.2875, 0, 0.25], ["O", "12g", 0.0229, 0.3424, 0.9154]], "relaxed_in": "HSE06+D3", "starting_structure": "a measured one from the Crystallography Open Database"}, "notes_on_the_results": {"notes": ["It was stopped before it finished."]}, "run_times": {"this_calculation": ["Our DFT code, HSE06+D3 DFPT Γ-point phonons with their ground state, unfinished (60 atoms, 6 k-points, spin-polarised): 10 h on 32 vCPUs (AMD EPYC).", "Our DFT code, HSE06 single point (60 atoms, 16 k-points, spin-polarised): 2.9 min on 16 vCPUs (AMD EPYC).", "Our DFT code, HSE06 DFPT permittivity and Born charges with their ground state, unfinished (60 atoms, 16 k-points, spin-polarised): 12 h on 32 vCPUs (Intel Xeon).", "Together these used 698 vCPU-hours."]}}